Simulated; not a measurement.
{"formula": "Sr2MgPt4Zn3", "space_group": "P-4m2", "property": "Bader charges", "method": {"name": "r²SCAN, with Bader's analysis of the density", "program": "our DFT code", "known_error": "In our tests on over 100 crystals, our DFT code's and VASP's mean charges of an element differed by 0.01 e in the median, and by about 0.3 e at most, in perchlorates, where our DFT code's match a calculation with all the electrons."}, "notes": ["Sites are numbered by element in the order of the structure's list, and are given only where an element's atoms differ by 0.05 e or more.", "A Bader charge is not an oxidation state: in a salt it's usually smaller, and in an alloy it also counts how the atoms share the space.", "Our own script averages the atoms' charges, and gives any maximum of the density on a bond between two like atoms of a non-metal or metalloid to those atoms.", "Electrons between the atoms, as in an electride, count as an atom's unless the density has a maximum there.", "The values leave out spin–orbit coupling."], "values": {"mean_charges_e": {"Sr": 1.43, "Mg": 1.54, "Pt": -1.31, "Zn": 0.28}, "charges_of_unlike_sites_e": {"Pt1": -0.84, "Pt2": -0.85, "Pt3": -1.78, "Zn1": 0.2, "Zn2": 0.33}, "mean_basin_volumes_Å3": {"Sr": 18.0, "Mg": 6.3, "Pt": 27.8, "Zn": 14.7}}, "structure": {"cell": {"a": 4.265, "c": 10.866}, "sites": [["Sr", "2g", 0, 0.5, 0.2615], ["Mg", "1a", 0, 0, 0], ["Pt", "1c", 0.5, 0.5, 0.5], ["Pt", "1d", 0, 0, 0.5], ["Pt", "2g", 0, 0.5, 0.86], ["Zn", "1b", 0.5, 0.5, 0], ["Zn", "2g", 0, 0.5, 0.627]], "relaxed_in": "r²SCAN", "starting_structure": "a calculated one from the Alexandria database"}, "ground_state": {"method": "r²SCAN", "program": "our DFT code", "energy_above_hull_meV_per_atom": 16, "magnetic_order": "none"}, "run_times": {"this_property": ["Our DFT code, r²SCAN single point with Bader charges (10 atoms, 432 k-points): 38 s on 4 vCPUs (AMD EPYC)."]}}